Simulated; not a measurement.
{"formula": "RbKGa2Cl8", "space_group": "R-3", "property": "refractive index and optical absorption", "method": {"name": "r²SCAN+rVV10 by independent particles, moved to HSE06's gap, without excitons, local fields, phonons or spin–orbit coupling", "program": "dft", "known_error": "In our tests on 54 crystals with direct gaps over 1.2 eV, it missed the refractive index measured below the gap by 3% on average, while Abbe numbers were about a quarter too high, and absorption near the edge was often only half the measured."}, "notes": ["The onsets rest on HSE06's gap, which is too narrow in such halides, and leave out excitons, which lower a real edge and so take back part of that error. In our tests on five, that gap lay from 1.5 eV under the measured edge of absorption to 0.3 above it.", "The remaining notes are on the crystal's structure and ground state.", "The gap of a halide in r²SCAN+rVV10 is typically 25 to 35% too narrow, by our tests."], "structure": {"cell": {"a": 6.631, "c": 27.327}, "sites": [["Rb", "3a", 0, 0, 0], ["K", "3b", 0, 0, 0.5], ["Ga", "6c", 0, 0, 0.2576], ["Cl", "6c", 0, 0, 0.3373], ["Cl", "18f", -0.0033, 0.391, 0.4355]], "relaxed_in": "r²SCAN+rVV10", "starting_structure": "a calculated one from the Alexandria database"}, "values": {"refractive_index_at_long_wavelengths": 1.64, "electronic_permittivity": 2.71, "refractive_index_at_589_nm": 1.67, "refractive_index_at_589_nm_by_polarisation": {"across c": 1.67, "along c": 1.66}, "birefringence_at_long_wavelengths": 0.004, "birefringence_at_589_nm": 0.005, "abbe_number": 46, "onset_of_direct_absorption_at_1_per_μm_eV": 6.19, "onset_above_band_gap_eV": 0.04, "onset_of_direct_absorption_at_10_per_μm_eV": 6.62, "direct_absorption_at_589_nm_per_μm": 0, "efficiency_of_an_ideal_solar_cell_0.5_μm_thick_by_direct_absorption_percent": 0.0}, "ground_state": {"method": "r²SCAN+rVV10", "program": "dft", "energy_above_hull_meV_per_atom": 6, "magnetic_order": "none"}, "notes_on_the_results": {"notes": ["Every transition is moved up by 0.90 eV, which makes the least direct gap 6.15 eV, as in HSE06. That is also its band gap.", "The transition across r²SCAN+rVV10's least direct gap, at Γ, is allowed: its Kane energy 2|p|²/m is 2.07 eV, as a mean over polarisations (3.1 across c and 0.00 along c). That is summed over the 2 transitions within about 0.03 eV of the lowest. Another strong transition lies only 0.14 eV higher, and isn't counted.", "Some polarisation reaches 1 per μm at 6.17 eV, and at 6.29 eV all of them do, a spread of 0.12 eV. By axis, it is first reached at 6.17 eV across c and 6.29 eV along c.", "Up to 13 eV, the mean ε₂, smoothed by 0.1 eV, has peaks of 1.8 at 7.1 eV, 5.5 at 9.2 eV and 3.9 at 10.9 eV."]}, "run_times": {"this_property": ["HSE06 single point with band energies (12 atoms, 25 k-points, bands at 3 k-points): 15 s on 16 vCPUs (AMD EPYC).", "r²SCAN+rVV10 single point with independent-particle optics (12 atoms, 49 k-points, 112 bands, k·p interpolation between the k-points): 50 s on 4 vCPUs (Intel Xeon).", "r²SCAN+rVV10 single point with independent-particle optics (12 atoms, 49 k-points, 1 k-point for the optics, 35 empty bands): 49 s on 4 vCPUs (Intel Xeon).", "Together these used 11 vCPU-minutes."]}}